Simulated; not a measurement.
{"formula": "Ba3Sc2O5I2", "space_group": "I4/mmm", "property": "refractive index and optical absorption", "method": {"name": "r²SCAN with spin–orbit coupling, by independent particles, with the shift that would give HSE06's gap without the coupling, and without excitons, local fields or phonons", "program": "dft", "known_error": "In our tests it missed 15 measured gaps of compounds of Tl, Pb or Bi by 0.4 eV on average, mostly too low, and eight refractive indices were 4% too high."}, "notes": ["Each transition is smeared by 0.1 eV, which limits how well an onset is placed.", "Local fields would lower the index and the absorption most for light polarised perpendicular to its layers. In our tests on four layered semiconductors, that index less the one within the layers was 0.2 to 0.6 too high, so a large birefringence may be half the real one, and a small one many times too small or of the wrong sign.", "The remaining notes are on the crystal's structure and ground state.", "The gap in r²SCAN+rVV10 is typically 20 to 30% too narrow, by our tests.", "With spin–orbit coupling a gap in r²SCAN+rVV10 is usually too narrow, so it needn't be nearer the real one than the gap without."], "values": {"refractive_index_at_long_wavelengths": 2.02, "electronic_permittivity": 4.09, "refractive_index_at_589_nm": 2.07, "refractive_index_at_589_nm_by_polarisation": {"across c": 2.06, "along c": 2.08}, "birefringence_at_long_wavelengths": 0.017, "birefringence_at_589_nm": 0.021, "abbe_number": 31, "onset_of_direct_absorption_at_1_per_μm_eV": 5.08, "onset_above_band_gap_eV": 0.5, "onset_of_direct_absorption_at_10_per_μm_eV": 5.56, "direct_absorption_at_589_nm_per_μm": 0, "efficiency_of_an_ideal_solar_cell_0.5_μm_thick_by_direct_absorption_percent": 0.0}, "structure": {"cell": {"a": 4.235, "c": 28.229}, "sites": [["Ba", "2a", 0, 0, 0], ["Ba", "4e", 0, 0, 0.1372], ["Sc", "4e", 0, 0, 0.4306], ["O", "2b", 0, 0, 0.5], ["O", "8g", 0, 0.5, 0.078], ["I", "4e", 0, 0, 0.3023]], "relaxed_in": "r²SCAN+rVV10", "starting_structure": "a calculated one, made by putting other elements into a structure from the Materials Project or the Crystallography Open Database and relaxing it with the learned potential PET-OMat"}, "ground_state": {"method": "r²SCAN+rVV10", "program": "dft", "energy_above_hull_meV_per_atom": 8, "magnetic_order": "none"}, "notes_on_the_results": {"notes": ["Every transition is moved up by 0.83 eV, which without the coupling would make the least direct gap 4.90 eV, as in HSE06. The coupling narrows r²SCAN's least direct gap by 0.31 eV, to 3.76 eV, which the shift makes 4.59 eV. It narrows r²SCAN's band gap by 0.31 eV, and the same change turns the 4.88 eV in HSE06 into 4.57 eV.", "Direct absorption that is under 1 per μm, but can still matter in a thick piece, begins at the least direct gap of 4.59 eV.", "Some polarisation reaches 1 per μm at 5.03 eV, and at 5.16 eV all of them do, a spread of 0.13 eV. By axis, it is first reached at 5.03 eV across c and 5.16 eV along c.", "Up to 12 eV, the mean ε₂, smoothed by 0.1 eV, has peaks of 5.8 at 6.8 eV and 6.8 at 8.6 eV.", "Without the coupling, by the same functional and shift, absorption would reach 1 per μm at 5.21 eV, which is 0.33 eV above its band gap of 4.88 eV; the spread between polarisations would be 0.19 eV; the index at 589 nm would be 2.07; the Abbe number would be 30.9; a film's efficiency would be 0.0%.", "The onsets share the error of HSE06's gap. In our tests on crystals other than halides to which it gave 4 to 6 eV, HSE06 missed 14 measured band gaps by 0.4 eV on average, nearly always too narrow, and 28 edges of absorption by as much, either way."]}, "run_times": {"this_property": ["r²SCAN single point, 2 runs (12 atoms): 16 s (49 k-points) and 20 s (243 k-points) on 4 vCPUs (Intel Xeon).", "r²SCAN single point with band energies, 2 runs (12 atoms, 49 k-points): 16 s (bands at 3 k-points) and 19 s (bands at 33 k-points) on 4 vCPUs (Intel Xeon).", "HSE06 single point with band energies (12 atoms, 25 k-points, bands at 4 k-points): 23 s on 16 vCPUs (Intel Xeon).", "r²SCAN+SOC single point with band energies (12 atoms, 49 k-points, with a search for the band edges over many further k-points): 21 s on 16 vCPUs (Intel Xeon).", "r²SCAN+SOC single point with independent-particle optics (12 atoms, 147 k-points, 9,408-point k-mesh for the optics, 264 bands): 10 min on 16 vCPUs (AMD EPYC).", "r²SCAN single point with independent-particle optics (12 atoms, 147 k-points, 9,408-point k-mesh for the optics, 132 bands): 2.1 min on 16 vCPUs (Intel Xeon).", "r²SCAN single point with independent-particle optics (12 atoms, 81 k-points, 132 bands, k·p interpolation between the k-points): 70 s on 4 vCPUs (Intel Xeon).", "Together these used 3.7 vCPU-hours."]}}